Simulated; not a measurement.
{"formula": "In3PO4", "space_group": "P6_3", "property": "dielectric response", "method": {"name": "r²SCAN perturbation theory, at 0 K", "program": "dft", "known_error": "In our tests against measurements, in r²SCAN, electronic permittivities of main-group and closed-shell compounds were typically 4% too high (65 crystals), and static ones under 20 were 4% off (85, mostly measured at room temperature)."}, "notes": ["In our tests on crystals that have gaps under 1.5 eV and no Pb or Bi, the electronic permittivity was up to 40% off.", "The indices and the reflectance, at normal incidence, hold well below the gap and above the vibrations, and the polarisability is by Clausius and Mossotti's relation. A single permittivity is a mean over directions, and the single index and the reflectance follow from the mean electronic permittivity. The principal indices are listed lowest first, and the birefringence is their spread.", "Tensors have x along a and y in the plane of a and b, and a Born tensor is that of the atom at its site's listed position, with a row for each direction of the field. An element's sites are numbered in the structure's order.", "The listed frequencies are harmonic, at Γ and transverse, with each degenerate set given once. Stability away from Γ wasn't calculated.", "The static permittivity is for a cell that keeps its shape, so it leaves out any part from a piezoelectric strain.", "The remaining notes are on the crystal's structure and ground state.", "The gap of an oxide of Zn, Cd, In or tetravalent Sn in r²SCAN is often half the real one."], "caution": "Some of these results are doubtful; see the notes after them.", "structure": {"cell": {"a": 8.324, "c": 4.835}, "sites": [["In", "6c", 0.0871, 0.351, 0], ["P", "2b", "1/3", "2/3", 0.5107], ["O", "2b", "1/3", "2/3", 0.1896], ["O", "6c", 0.1319, 0.5513, 0.6177]], "relaxed_in": "r²SCAN", "starting_structure": "a calculated one, made by putting other elements into a structure from the Materials Project or the Crystallography Open Database and relaxing it with the learned potential PET-OMat"}, "values": {"static_permittivity": 19.6, "electronic_permittivity": 6.75, "ionic_permittivity": 12.8, "refractive_index": 2.6, "principal_refractive_indices": [2.427, 2.427, 2.912], "birefringence": 0.485, "reflectance_below_the_gap": 0.197, "electronic_polarisability_Å3_per_formula_unit": 22.8, "static_permittivity_tensor": [[19.4, 0, 0], [0, 19.4, 0], [0, 0, 19.8]], "electronic_permittivity_tensor": [[5.89, 0, 0], [0, 5.89, 0], [0, 0, 8.48]], "born_charges_e": [{"site": "In", "mean": 2.14, "tensor": [[1.83, -0.35, -0.1], [-0.42, 2.86, -0.17], [-0.15, -0.15, 1.72]]}, {"site": "P", "mean": 4.03, "tensor": [[3.71, 0.08, 0], [-0.08, 3.71, 0], [0, 0, 4.67]]}, {"site": "O1", "mean": -2.6, "tensor": [[-2.39, -0.07, 0], [0.07, -2.39, 0], [0, 0, -3.03]]}, {"site": "O2", "mean": -2.61, "tensor": [[-3.05, 0, 0.08], [0.08, -2.52, 0.74], [-0.09, 0.98, -2.26]]}], "infrared_active_frequencies_cm-1": [60, 65, 79, 96, 140, 140, 188, 196, 405, 535, 543, 913, 963, 973], "permittivity_that_each_adds": [1.18, 0.37, 0.27, 1.84, 0.24, 5.8, 1.04, 0.95, 0.06, 0.18, 0.41, 0.0, 0.18, 0.29], "other_optical_frequencies_cm-1": [39, 50, 64, 71, 92, 108, 126, 146, 175, 194, 400, 535, 540, 911, 965, 998], "highest_polar_longitudinal_frequency_cm-1": 1011}, "ground_state": {"method": "r²SCAN", "program": "dft", "energy_above_hull_meV_per_atom": 51, "magnetic_order": "none"}, "notes_on_the_results": {"notes": ["The k-mesh may be coarse for the vibrations. It wasn't refined further, since a small error in their forces would change the static permittivity by under 4%.", "Of the 12.8 that the ions add to the mean permittivity, 5.80 comes from the vibration at 140 cm⁻¹ (kinetic energy 62% O, 20% In and 18% P), 1.84 from that at 96 cm⁻¹ (45% O, 44% In and 11% P) and 1.18 from that at 60 cm⁻¹ (97% In). The polar vibrations' mean frequency, weighted by what each adds and taken over inverse squares, is 112 cm⁻¹.", "The lowest optical vibration's kinetic energy is 93% In, and the highest one's 56% O and 44% P."]}, "run_times": {"this_property": ["r²SCAN DFPT Γ-point phonons, permittivity and Born charges with their ground state (16 atoms, 96 k-points, further k-points of its own for the field's response): 85 s on 16 vCPUs (AMD EPYC)."]}}